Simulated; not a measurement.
{"property": "core-level binding energies and their shifts (XPS)", "surface": "bare Ir(111)", "species": "EtCOOH (propionic acid), adsorbed whole. 1 of its O is bonded to 1 Ir of the surface.", "structure_from": "r²SCAN+rVV10 in our DFT code relaxed it, after a search with a learned potential. It's the lowest structure found in which the adsorbate stays whole, and its reactions, which may lead lower, weren't searched for. In that functional it lies at -1.06 eV from the clean slab and the free adsorbate.", "series": ["Core levels after adsorption of the carboxylic acids, RCOOH, on bare Ir(111), changing the group R", "Core levels after adsorption of ethyl compounds, EtX, on bare Ir(111), changing the head group X", "Core levels after adsorption of EtCOOH on the close-packed faces of bare metals, changing the metal"], "slab": "The slab was cut from the bulk crystal, with 4 atomic layers. The lowest 2 are held at the bulk's places. Here its cell has 64 Ir, 3 C, 2 O and 6 H in all, on 1.02 nm², which makes 0.98 of the added species per nm².", "definition": "A binding energy is the energy that takes one electron out of that atom's core shell, with the other electrons relaxed and the nuclei held, as in the main line of an X-ray photoelectron spectrum (XPS). It counts from the Fermi level. For a shift from a gas, the clean face's work function is added. A shift is this line less the other, so that a positive one is a higher binding energy. Its initial-state part is the change in the depth of the shell's Kohn–Sham level without a hole, and its final-state part is the rest, which is negative where the hole is better screened. Satellites, multiplets and vibrations are left out.", "method": "Plane-wave PAW DFT in VASP 6.6.1, in r²SCAN, RPBE and PBEsol, all on that one structure, with a cutoff of 450 eV, real-space projectors, Gaussian smearing of 0.15 eV, a shifted 3×3 mesh, and the Coulomb kernel cut off across the vacuum. The PAW files are Ir, C, O and H. Each energy is the difference of two self-consistent total energies, with and without the hole (ΔSCF). The hole is spherical and has no spin, and the rest of the core is frozen. The runs have no spin. The electron goes to the Fermi level. Our own classical correction, for a charge and its mirror image with the calculated dipole, takes out the repulsion of the hole's periodic images. Charges are Bader's, from critic2, and count the hole's own. They're only a rough guide to a shift, since a hole makes its atom's basin swell, and the border between two atoms of one element moves easily. So a species' gain of Bader electrons overstates what the hole draws from the slab, most of all where its atom is bonded to the surface. A bond here is a distance within about 0.4 Å of the sum of two covalent radii.", "scale": "The calculation gives only differences, so each functional is made to match one measured line of each element, which no shift depends on: O 1s at 539.9 eV in H2O gas (as given by Ozaki et al., 2016); C 1s at 290.84 eV in CH4 gas (as given by Wang and Chong, 2025); Ir 4f7/2 at 60.8 eV from the Fermi level in iridium (as given by the X-Ray Data Booklet).", "known_errors": "Our lab check was on faces of metals, clean and with atoms or small molecules. r²SCAN missed 19 measured shifts of the substrate's own top atoms by 0.07 eV on average, or 20% of their mean size (RPBE by 0.06 eV and PBEsol by 0.06 eV), and by 0.1 at most, and had the right sign in 15 of the 15 of 0.2 eV or more. It missed 34 binding energies by 0.20 eV on average, or 0.05% (RPBE by 0.26 eV and PBEsol by 0.27 eV), and by 0.7 at most. In a change of those from one species or surface to another it missed by 0.29 eV, or 23% of the changes' mean size. That met our own marks. It had no case like this one, with such a species on this sort of substrate, so these values' errors may be larger. On the molecules by which we chose the PAW files, r²SCAN's shifts differed on average from those of all-electron PySCF, whose whole core relaxes, by 0.03 eV for O (2%; 8 molecules; 0.05 eV in the final-state part alone) and 0.05 eV for C (1%; 10 molecules; 0.03 eV in the final-state part alone). No all-electron calculation has tested the frozen core of Ir. In tests on Al, Cu or Ru, a line moved by 0.02 eV on average and 0.07 at most with the holes twice as far apart, at the same coverage (6 holes, in PBEsol); by 0.01 eV on average and 0.02 at most with a finer k-mesh (6 holes, in PBEsol); by 0.04 eV on average and 0.14 at most with a cutoff of 600 eV and exact projectors (6 holes, in r²SCAN). At the top of a tall species the holes' distance moved one by 0.11 eV. No thicker slab of a metal was tested. No shift of a surface species from a free molecule was checked against measurements, and such a one also has the error of the face's vacuum level. The lines are for this coverage, and include the field of the species in the other cells. In three PBEsol tests outside metals, a quarter of the coverage moved a line by 0.14 to 0.37 eV, or 14 to 27% of the species' change to the vacuum level. A line also depends on its structure: bonds 0.02 Å shorter moved one molecule's Hf 4f by 0.22 eV.", "substrate": {"about": "Its own lines are of a hole in a supercell of 64 atoms of the bulk crystal, at the slab's calculated lattice. The scales' crystals have lattices of their own, so even a pure metal's line can differ a little from the one that sets its scale.", "binding_energy_eV": {"Ir 4f7/2": {"r²SCAN": 60.81, "RPBE": 60.81, "PBEsol": 60.81}}, "clean_face's_work_function_eV": {"r²SCAN": 5.56, "RPBE": 5.35, "PBEsol": 5.64}, "work_function_with_the_species_in_r²SCAN_eV": 4.48}, "lines": [{"line": "O 1s", "atom": "O1", "which_is": "O in EtCOOH, bonded to C, and to Ir of the surface", "atoms_like_it_with_itself": 1, "bond_lengths_ang": {"C": [1.24], "surface Ir": [2.13]}, "height_over_the_clean_face's_outermost_heavy_atom_ang": 2.2, "binding_energy_eV": {"r²SCAN": 532.13, "RPBE": 532.05, "PBEsol": 532.14}, "shifts": [{"from": "free EtCOOH's O bonded to C", "eV": {"r²SCAN": -0.36, "RPBE": -0.55, "PBEsol": -0.34}, "initial-state_part_in_r²SCAN_eV": 2.7, "final-state_part_in_r²SCAN_eV": -3.06}], "in_r²SCAN": {"bader_charge_without_and_with_the_hole_e": [-1.16, -0.72], "species'_gain_of_bader_electrons_with_the_hole": 0.51, "correction_for_the_hole's_images_already_included_eV": -0.04}}, {"line": "C 1s", "atom": "C2", "which_is": "C in EtCOOH, bonded to 2 O and C", "atoms_like_it_with_itself": 1, "bond_lengths_ang": {"O": [1.24, 1.3], "C": [1.5]}, "height_over_the_clean_face's_outermost_heavy_atom_ang": 3.1, "binding_energy_eV": {"r²SCAN": 287.62, "RPBE": 287.39, "PBEsol": 287.5}, "shifts": [{"from": "free EtCOOH's C bonded to 2 O and C", "eV": {"r²SCAN": -1.79, "RPBE": -1.93, "PBEsol": -1.73}, "initial-state_part_in_r²SCAN_eV": 1.91, "final-state_part_in_r²SCAN_eV": -3.7}], "in_r²SCAN": {"bader_charge_without_and_with_the_hole_e": [1.57, 0.36], "species'_gain_of_bader_electrons_with_the_hole": 0.85, "correction_for_the_hole's_images_already_included_eV": -0.01}}, {"line": "O 1s", "atom": "O3", "which_is": "O in EtCOOH, bonded to H and C", "atoms_like_it_with_itself": 1, "bond_lengths_ang": {"H": [1.0], "C": [1.3]}, "height_over_the_clean_face's_outermost_heavy_atom_ang": 3.0, "binding_energy_eV": {"r²SCAN": 533.09, "RPBE": 533.03, "PBEsol": 533.0}, "shifts": [{"from": "free EtCOOH's O bonded to H and C", "eV": {"r²SCAN": -1.35, "RPBE": -1.49, "PBEsol": -1.36}, "initial-state_part_in_r²SCAN_eV": 1.58, "final-state_part_in_r²SCAN_eV": -2.93}], "in_r²SCAN": {"bader_charge_without_and_with_the_hole_e": [-1.23, -0.79], "species'_gain_of_bader_electrons_with_the_hole": 0.53, "correction_for_the_hole's_images_already_included_eV": -0.06}}, {"line": "C 1s", "atom": "C4", "which_is": "C in EtCOOH, bonded to 2 H and 2 C", "atoms_like_it_with_itself": 1, "bond_lengths_ang": {"H": [1.09, 1.09], "C": [1.5, 1.52]}, "height_over_the_clean_face's_outermost_heavy_atom_ang": 4.5, "doubt": "With a hole in every cell the work function is under 2 eV, so the species probably draws too many electrons. In one such test, putting the holes twice as far apart cut those by 30%, and the line by 0.11 eV. The hole draws much of an electron from the slab, although it lies over 4 Å above the surface. That state may be weak in a spectrum, whose main line would then lie higher.", "binding_energy_eV": {"r²SCAN": 285.64, "RPBE": 285.7, "PBEsol": 285.55}, "shifts": [{"from": "free EtCOOH's C bonded to 2 H and 2 C", "eV": {"r²SCAN": -0.23, "RPBE": -0.29, "PBEsol": -0.27}, "initial-state_part_in_r²SCAN_eV": 1.35, "final-state_part_in_r²SCAN_eV": -1.58}], "in_r²SCAN": {"bader_charge_without_and_with_the_hole_e": [0.03, -1.07], "species'_gain_of_bader_electrons_with_the_hole": 0.42, "correction_for_the_hole's_images_already_included_eV": -0.33}}, {"line": "C 1s", "atom": "C5", "which_is": "C in EtCOOH, bonded to 3 H and C", "atoms_like_it_with_itself": 1, "bond_lengths_ang": {"H": [1.09, 1.09, 1.09], "C": [1.52]}, "height_over_the_clean_face's_outermost_heavy_atom_ang": 4.6, "doubt": "With a hole in every cell the work function is under 2 eV, so the species probably draws too many electrons. In one such test, putting the holes twice as far apart cut those by 30%, and the line by 0.11 eV.", "binding_energy_eV": {"r²SCAN": 285.26, "RPBE": 285.39, "PBEsol": 285.18}, "shifts": [{"from": "free EtCOOH's C bonded to 3 H and C", "eV": {"r²SCAN": -0.12, "RPBE": -0.14, "PBEsol": -0.12}, "initial-state_part_in_r²SCAN_eV": 1.13, "final-state_part_in_r²SCAN_eV": -1.25}], "in_r²SCAN": {"bader_charge_without_and_with_the_hole_e": [0.0, -1.11], "species'_gain_of_bader_electrons_with_the_hole": 0.35, "correction_for_the_hole's_images_already_included_eV": -0.38}}, {"line": "Ir 4f7/2", "atom": "Ir6", "which_is": "surface Ir bonded to 9 Ir, and to O of the species", "atoms_like_it_with_itself": 1, "bond_lengths_ang": {"Ir": "2.71 to 2.74", "species O": [2.13]}, "height_over_the_clean_face's_outermost_heavy_atom_ang": 0.1, "binding_energy_eV": {"r²SCAN": 60.72, "RPBE": 60.7, "PBEsol": 60.71}, "shifts": [{"from": "the substrate's own line", "eV": {"r²SCAN": -0.09, "RPBE": -0.11, "PBEsol": -0.1}, "initial-state_part_in_r²SCAN_eV": -0.08, "final-state_part_in_r²SCAN_eV": -0.01}], "in_r²SCAN": {"bader_charge_without_and_with_the_hole_e": [0.15, -0.01], "correction_for_the_hole's_images_already_included_eV": 0.0}}], "agreement_of_the_functionals": {"shifts_whose_sign_they_agree_on": 5, "shifts_whose_sign_they_disagree_on": 0, "other_shifts_within_0.1_eV_of_zero_in_one_or_more": 1, "their_mean_span": "0.11 eV, or 17% of the shifts' mean size"}, "clean_face's_top_atoms'_binding_energies_in_r²SCAN_eV": ["Ir bonded to 9 Ir, 0.0 Å deep: 60.34", "Ir bonded to 12 Ir, 2.2 Å deep: 60.96"], "structure": {"about": "In Å, with z along the outward normal. The atoms with lines are numbered, and the rest of the species and the slab's nearest atoms follow.", "cell_ang": [[10.844, 0.0, 0.0], [-5.422, 9.391, 0.0], [0.0, 0.0, 23.0]], "atoms": ["O1 0.00 0.00 0.00", "C2 0.00 0.79 0.95", "O3 0.02 2.09 0.85", "C4 -0.03 0.27 2.35", "C5 -0.08 -1.25 2.43", "Ir6 0.02 0.28 -2.11", "H -0.10 -1.57 3.47", "H -0.97 -1.64 1.93", "H 0.79 -1.69 1.95", "H -0.90 0.73 2.84", "H 0.84 0.68 2.86", "H 0.03 2.36 -0.12", "Ir 1.38 2.65 -2.19", "Ir -1.35 2.65 -2.19", "Ir 1.36 1.06 -4.33", "Ir -1.33 1.06 -4.33", "Ir 0.02 -1.27 -4.34", "Ir 2.75 0.28 -2.19", "Ir -1.35 -2.08 -2.20", "Ir -2.72 0.28 -2.19", "Ir 1.39 -2.09 -2.19", "Ir 0.02 4.98 -2.18"]}, "run_times": ["the ground state of a slab in VASP, in PBEsol and then RPBE and then r²SCAN (75 atoms): 1,576 s on 16 vCPUs (AMD EPYC).", "a core hole of a slab in VASP, in PBEsol and then RPBE and then r²SCAN, 6 runs (75 atoms): 1,814 to 3,295 s each on 16 vCPUs (AMD EPYC, Intel Xeon)."]}